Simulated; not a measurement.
{"formula": "La3Ir", "space_group": "Pnma", "property": "electric field gradients and quadrupole couplings", "method": {"name": "r²SCAN", "program": "dft", "known_error": "These runs use the DFT code's usual PAW data, as the ground state did."}, "notes": ["The gradients are for atoms at rest. Vzz is the tensor's principal value of largest size. A coupling is the size of eQVzz/h, for the isotope's tabulated quadrupole moment Q (Stone, IAEA, INDC(NDS)-0833, 2021). A site's number counts its element's sites in the structure's order.", "Spin–orbit coupling is left out, which can move the gradients at and beside Ir. In our tests it moved some heavy elements' by next to nothing, and Bi's in Bi₂Se₃ by over half.", "The gradients are those of the magnetic state, whose order, uneven filling of the orbitals or slight distortion can give a site a gradient or an asymmetry that the structure's symmetry forbids. Where it makes a site's atoms differ, the largest is given. An NQR line leaves out the hyperfine field of that order, which would split it."], "caution": "Some of these results are doubtful; see the notes after them.", "values": {"sites": {"La1": {"Vzz_1e21_V_per_m2": -7.96, "asymmetry": 0.78, "isotope": "139La", "quadrupole_coupling_size_MHz": 39.6, "highest_NQR_line_MHz": 7.94}, "La2": {"Vzz_1e21_V_per_m2": -4.25, "asymmetry": 0.97, "isotope": "139La", "quadrupole_coupling_size_MHz": 21.2, "highest_NQR_line_MHz": 4.08}, "Ir": {"Vzz_1e21_V_per_m2": 26.6, "asymmetry": 0.1, "Vzz_axis": "at 20° to its shortest bond (to La)", "isotope": "191Ir", "quadrupole_coupling_size_MHz": 525, "highest_NQR_line_MHz": 263}}}, "structure": {"cell": {"a": 7.391, "b": 10.252, "c": 6.72}, "sites": [["La", "4c", 0.0483, 0.25, 0.1472], ["La", "8d", 0.1598, 0.0688, 0.6756], ["Ir", "4c", 0.3751, 0.25, 0.9345]], "relaxed_in": "r²SCAN", "starting_structure": "a calculated one from the Materials Project"}, "ground_state": {"method": "r²SCAN", "program": "dft", "energy_above_hull_meV_per_atom": 0, "magnetic_order": "ferromagnetic"}, "notes_on_the_results": {"notes": ["Among the atoms of Ir, Vzz lies along 2 different directions.", "By Löwdin's projections in the DFT code, Ir's d orbitals hold 8.05 electrons, and dxy + dx²−y² − (dxz + dyz)/2 − dz² is +0.03, with z along the axis of Vzz. These counts move charge from anions to cations, so they compare only between sites with like neighbours, and to about 0.03 electron. A positive imbalance makes Vzz more positive, but uneven p orbitals, which aren't counted, often outweigh it.", "The gradient at Ir is less sure than the known error says.", "At La1 and La2, a coarser mesh of k-points may change the gradient by up to a quarter, or by 0.04 × 10²¹ V/m² where it is small.", "Where the asymmetry is near 1, Vzz's sign and axis say little.", "The remaining notes are on the crystal's structure and ground state.", "DFT often gives a metal weak moments that the real one lacks, so this one's may not be real."]}, "run_times": {"this_property": ["r²SCAN single point with electric field gradients (16 atoms, 392 k-points, spin-polarised): 3.2 min on 16 vCPUs (Intel Xeon).", "r²SCAN single point with electric field gradients on a coarser k-mesh as a check (16 atoms, 180 k-points, spin-polarised): 3.9 min on 16 vCPUs (Intel Xeon).", "r²SCAN single point (16 atoms, 180 k-points, spin-polarised): 90 s on 16 vCPUs (AMD EPYC).", "Together these used 2.3 vCPU-hours."]}}